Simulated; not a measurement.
{"formula": "Zr5Te8", "space_group": "C2/m", "property": "relaxed structure and formation energy", "method": {"name": "r²SCAN+rVV10", "program": "dft", "known_error": "On compounds with a large volume per atom in our tests, it missed measured formation enthalpies by 0.06 eV per atom and volumes by 1.7% on average. Its competing phases and elements may have used any of our builds. Put on one zero, their energies agreed within 0.13 meV per atom in nine of ten, but about one magnetic run in fifty ended in another state."}, "notes": ["A learned potential took the relaxation's first steps, and DFT finished it. No distortion of lower symmetry was looked for, except any that an order of spins or orbitals brings, so the crystal may be unstable against one.", "The values with spin–orbit coupling rest on a further run, with no atom moved. All the others leave it out.", "The hull is built from a list of measured and predicted phases of these elements, in the same method. Most of those were relaxed by a learned potential and then loosely by DFT, which in a few left the potential's cell as it was.", "In our tests the cohesive energies of 22 transition metals missed by 0.4 eV per atom on average, and a compound carries its elements' errors in proportion.", "The states at the Fermi level are averaged over about 0.1 eV.", "A label such as Zr1 counts that element's sites, in the structure's order.", "The formation energy is relative to ω-Zr (lower in r²SCAN+rVV10 than its usual form) and trigonal Te.", "Our list of phases has no other structure of this formula, so none was compared."], "structure": {"cell": {"a": 13.466, "b": 8.057, "c": 9.659, "beta": 133.83}, "sites": [["Zr", "2a", 0, 0, 0], ["Zr", "4h", 0, 0.2675, 0.5], ["Zr", "4i", 0.2503, 0, 0.0132], ["Te", "4i", 0.0475, 0, 0.3413], ["Te", "4i", 0.4513, 0, 0.6706], ["Te", "8j", 0.2037, 0.2603, 0.1726]], "relaxed_in": "r²SCAN+rVV10", "before_relaxation": {"source": "a guess, made by putting other elements into another crystal's structure, and relaxing or resizing it with learned potentials", "space_group": "C2/m", "cell": {"a": 13.648, "b": 8.114, "c": 9.756, "beta": 134.11}, "sites": [["Zr", "2a", 0, 0, 0], ["Zr", "4h", 0, 0.2721, 0.5], ["Zr", "4i", 0.2526, 0, 0.015], ["Te", "4i", 0.042, 0, 0.3388], ["Te", "4i", 0.4502, 0, 0.6694], ["Te", "8j", 0.2055, 0.2587, 0.1712]]}}, "values": {"formation_energy_eV_per_atom": -1.08, "energy_above_hull_meV_per_atom": 0, "cohesive_energy_eV_per_atom": 4.92, "band_gap_eV": 0.0, "states_at_fermi_level_per_eV_per_atom": 0.44, "unenhanced_sommerfeld_coefficient_mJ_per_K2_per_mol_of_atoms": 1.04, "density_g_per_cm3": 6.49, "volume_Å3_per_atom": 29.08, "magnetic_order": "none", "formation_energy_with_spin_orbit_eV_per_atom": -1.072, "band_gap_with_spin_orbit_eV": 0.0, "states_at_fermi_level_with_spin_orbit_per_eV_per_atom": 0.44, "dimensions_of_bonding": 3, "is_polar": false, "nearest_neighbours_Å": {"Zr–Te": 2.86}, "neighbours": {"Zr1": "6 Te at 2.89 Å and 2 Zr at 3.28 Å [ZrTe₆ octahedron]", "Zr2": "6 Te (2 at 2.86, 2 at 2.91 and 2 at 2.96 Å) and 1 Zr at 3.75 Å [ZrTe₆ octahedron, angles 83 to 98°]", "Zr3": "6 Te at 2.91 to 2.98 Å and 1 Zr at 3.28 Å [ZrTe₆ octahedron, angles 81 to 95°]", "Te1": "4 Zr (1 at 2.89 and 3 at 2.96 Å)", "Te2": "3 Zr (2 at 2.86 and 1 at 2.91 Å)", "Te3": "4 Zr at 2.89 to 2.98 Å"}, "lowest_mixture_of_other_formulas": [{"formula": "Zr2Te3", "space_group": "R-3", "share_of_atoms": 0.769, "formation_energy_eV_per_atom": -1.077, "structure_is_from": "the Materials Project"}, {"formula": "ZrTe2", "space_group": "P-3m1", "share_of_atoms": 0.231, "formation_energy_eV_per_atom": -1.057, "structure_is_from": "the Materials Project"}], "energy_above_that_mixture_meV_per_atom": -7}, "notes_on_the_results": {"notes": ["Through its 6 Te, Zr1 shares faces with 2 Zr, and corners with 12 Zr (Zr–Te–Zr 127 to 129°). Through its 6 Te, Zr2 shares edges with 6 Zr, and corners with 4 Zr (Zr–Te–Zr 127 to 129°). Through its 6 Te, Zr3 shares a face with 1 Zr, edges with 6 Zr, and corners with 2 Zr (Zr–Te–Zr 129°).", "The relaxed crystal is itself among the listed phases, one built by analogy with a form of Ti₅Te₈.", "No lower state came from starting with parallel or opposed spins. The first, coarse run had moments, which died in the relaxation."]}, "run_times": {"relaxation_and_ground_state": ["The learned potential PET-MAD, first guess at the structure, which DFT may not use (13 atoms): 11 s on 4 vCPUs (AMD EPYC).", "r²SCAN+rVV10 single point (13 atoms, 3×3×3 k-mesh, spin-polarised): 16 s on 4 vCPUs (AMD EPYC).", "r²SCAN+rVV10 single point, 12 runs: from 5 s (13 atoms, 96 k-points, light settings) to 61 s (26 atoms, 48 k-points, spin-polarised, light settings) on 16 vCPUs (AMD EPYC), summing to 4.1 min.", "r²SCAN+rVV10 relaxation, 2 runs (13 atoms, 96 k-points, spin-polarised, 6 steps): 31 to 41 s each on 16 vCPUs (AMD EPYC).", "r²SCAN+rVV10 single point with band energies (13 atoms, 5×5×5 k-mesh, bands at 185 k-points): 20 s on 16 vCPUs (AMD EPYC).", "r²SCAN+rVV10 single point with density of states (13 atoms, 45 k-points, 360-point k-mesh for the density of states): 11 s on 16 vCPUs (AMD EPYC).", "r²SCAN+rVV10+SOC single point with density of states (13 atoms, 45 k-points, 360-point k-mesh for the density of states): 51 s on 16 vCPUs (AMD EPYC).", "Together these used 1.8 vCPU-hours."]}}